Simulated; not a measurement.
{"formula": "GaTe", "space_group": "C2/m", "property": "relaxed structure and ground state", "method": {"name": "r²SCAN0", "program": "dft", "in_general": "The crystal is relaxed with density functional theory in a plane-wave PAW code, using r²SCAN0, a hybrid of r²SCAN with a quarter of exact exchange, with spin. DFT starts from a learned potential's guess (PET-MAD or PET-OMat) where that lies near the starting structure, and from the starting structure too where the guess goes far. A few collinear magnetic orders are tried wherever a moment survives, and the relaxation keeps the starting symmetry unless such an order lowers it. All this is at 0 K, for perfectly ordered crystals, without zero-point energy, spin–orbit coupling, a Hubbard U or long-range dispersion forces. Here r²SCAN relaxes each crystal first and searches its magnetic orders. r²SCAN0 then relaxes it again on a coarser k-mesh, and its energy is corrected to the usual mesh by the change that r²SCAN shows between the two. In HSE06, where we tested it, that leaves an error of about 2 meV per atom in an insulator, and up to 20 in a metal. Where both functionals give a crystal no moments and a gap of over 0.15 eV, and r²SCAN shows that the coarser mesh displaces its structure, that is corrected in the same way.", "caveats": ["Here k is in the reciprocal axes of the conventional cell. r²SCAN0 is meant for wide gaps. In our tests, those that it put under 5 eV were 0.8 eV too wide on average.", "Spin–orbit coupling, which is left out, may narrow this gap. In our tests on 257 tellurides, pooled over methods from PBE and r²SCAN to hybrids and G₀W₀, it took 0.2 eV off the gap in the median, and up to 0.6."]}, "structure": {"cell": {"a": 18.273, "b": 4.076, "c": 10.816, "beta": 107.88}, "sites": [["Ga", "4i", 0.0623, 0, 0.0834], ["Ga", "4i", 0.263, 0, 0.6954], ["Ga", "4i", 0.3604, 0, 0.586], ["Te", "4i", 0.0451, 0, 0.3207], ["Te", "4i", 0.3338, 0, 0.3322], ["Te", "4i", 0.3492, 0, 0.9421]], "relaxed_in": "r²SCAN0", "starting_structure": "a measured one from the Crystallography Open Database", "before_relaxation": {"space_group": "C2/m", "cell": {"a": 17.404, "b": 4.077, "c": 10.458, "beta": 104.44}, "sites": [["Ga", "4i", 0.0632, 0, 0.0827], ["Ga", "4i", 0.2589, 0, 0.6994], ["Ga", "4i", 0.3626, 0, 0.5809], ["Te", "4i", 0.0403, 0, 0.3274], ["Te", "4i", 0.3417, 0, 0.3223], ["Te", "4i", 0.3434, 0, 0.9487]]}}, "values": {"volume_Å3_per_atom": 31.94, "density_g_per_cm3": 5.13, "formation_energy_eV_per_atom": -0.52, "band_gap_eV": 2.75, "least_direct_gap_eV": 2.75, "magnetic_order": "none"}, "measured": ["Measured at an unlisted temperature: a = 17.404 Å, b = 4.077 Å, c = 10.458 Å and β = 104.44° (Julien-Pouzol et al., Acta Crystallographica B 35, 2848, 1979; COD 2107252). The relaxed volume is 6.7% larger. In the measured cell, the relaxed fractional coordinates put every atom within 0.20 Å of its measured place."], "notes_on_the_results": {"notes": ["Relaxed GaTe: space group C2/m, 12 atoms in the primitive cell, 31.94 Å³ per atom, 5.13 g/cm³", "Neighbours: Ga1 has 1 Ga at 2.43 Å and 3 Te (2 at 2.67 and 1 at 2.68 Å) [GaTe₃, with angles of 100 and 111°]. Ga2 has 1 Ga at 2.42 Å and 3 Te at 2.65 Å [GaTe₃, with angles of 100 and 106°]. Ga3 has 1 Ga at 2.42 Å and 3 Te (1 at 2.64 and 2 at 2.66 Å) [GaTe₃, with angles of 100 and 107°]. Te1 has 3 Ga (2 at 2.66 and 1 at 2.68 Å). Te2 has 3 Ga (1 at 2.64 and 2 at 2.65 Å). Te3 has 3 Ga (1 at 2.65 and 2 at 2.67 Å).", "The strongest bonds, judged by their lengths, form layers, and the shortest contact between those is Te–Te at 4.31 Å.", "DFT ends in this structure both from the starting structure and from a learned potential's guess. Those two relaxations were in r²SCAN, from whose result r²SCAN0 went on.", "Formation energy: −0.520 eV per atom, from α-Ga (space group Cmce) and trigonal Te (space group P3_121).", "Magnetism: no moments.", "r²SCAN had relaxed the crystal to 32.15 Å³ per atom.", "Band gap (r²SCAN0): 2.75 eV, direct, at a point near k = (1, 0, −0.31). The valence bands are as high at the zone-boundary point k = (1, 0, −0.5), to within 0.01 eV. Spin–orbit coupling, which is left out, may narrow this gap. In our tests on 257 tellurides, pooled over methods from PBE and r²SCAN to hybrids and G₀W₀, it took 0.2 eV off the gap in the median, and up to 0.6. On this structure r²SCAN's gap is 1.58 eV, and direct. Here k is in the reciprocal axes of the conventional cell. r²SCAN0 is meant for wide gaps. In our tests, those that it put under 5 eV were 0.8 eV too wide on average."]}, "run_times": {"this_calculation": ["r²SCAN single point, 6 runs (12 atoms): from 9 s (15 k-points) to 91 s (36 k-points, spin-polarised) on 4 vCPUs (Intel Xeon), summing to 4.2 min.", "r²SCAN relaxation, 3 runs (12 atoms): from 34 s (36 k-points, 7 steps) to 68 s (108 k-points, 4 steps) on 16 vCPUs (Intel Xeon), summing to 2.6 min.", "r²SCAN relaxation, 3 runs (12 atoms): from 73 s (15 k-points, 6 steps) to 1.9 min (25 k-points, 6 steps) on 4 vCPUs (Intel Xeon), summing to 5.1 min.", "r²SCAN0 relaxation (12 atoms, 15 k-points, 5 steps): 4.4 min on 16 vCPUs (Intel Xeon).", "r²SCAN0 single point (12 atoms, 15 k-points): 2.9 min on 16 vCPUs (Intel Xeon).", "r²SCAN single point with band energies, 2 runs (12 atoms, 36 k-points): 10 s (bands at 63 k-points) and 26 s (bands at 44 k-points) on 16 vCPUs (Intel Xeon).", "r²SCAN single point with band energies, 3 runs (12 atoms, 36 k-points): from 18 s (bands at 11 k-points) to 23 s (bands at 22 k-points) on 4 vCPUs (Intel Xeon), summing to 61 s.", "r²SCAN0 single point with band energies (12 atoms, 36 k-points, bands at 4 k-points): 5.4 min on 16 vCPUs (Intel Xeon).", "Together these used 4.9 vCPU-hours."]}}